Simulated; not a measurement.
{"material": "amorphous W₇₆Al₁₈Nb₆", "family": "amorphous metals", "design": {"base": "W", "second": "Al", "second_percent": 18, "third": "Nb", "third_percent": 6, "fourth": null, "fourth_percent": 0}, "nominal_atomic_percent": {"Al": 18.0, "Nb": 6.0, "W": 76.0}, "method": "One cell of this glass, which learned potentials quenched from the melt and DFT then relaxed. One cell's values scatter about the glass's. So fast a quench leaves more disorder than a real glass has, and the composition may really crystallise or unmix. VASP then calculated the cells in r²SCAN at one k-point, without spin. A cell counts as relaxed if no force is over 0.15 eV/Å. For the moduli, our DFT code relaxed the atoms of this cell further, to a tolerance of 0.01 eV/Å, in r²SCAN at one k-point, at VASP's volume and with spin treated as in VASP. No atom moved by more than 0.02 Å. Our DFT code then relaxed the atoms again under each of six strains, at ±1%. A cell gives no moduli if an atom then moves by over 0.15 Å. One k-point is coarse for a metal, so a finer mesh could move the moduli either way. The moduli are Voigt's averages, an upper bound. Neighbours are counted within the mean of their solid-angle shells, and their means are over the atoms. The mean bond length averages each kind of bond's median. The formation energy is from the elements' crystals and molecules, whose runs had their own cutoff and k-meshes, with no correction.", "check_against_measurements": {"summary": "Against measurements on amorphous metals, this method's mean error, and its root-mean-square error in a change, were: density 3% high and 9% (31 cases); Young's modulus 9% low and 17% (58 cases, and 2 with no value). Over amorphous materials of all sorts, they were 1% high and 2% for 50 bond lengths, and 1% high and 13% for 53 coordination numbers. No formation energy or thermal conductivity was compared. Magnetisations were compared almost only for alloys rich in Fe, Co and Ni. The spins start parallel, so a dilute alloy can keep a moment here and really be no ferromagnet, as Co₄₅Y₅₅ did, with 0.12 T. Moduli for which DFT relaxed the atoms under strain, as here, weren't compared with measurements. In those that were, a learned potential proposed how the atoms shift, which relaxes them less fully, and so gives stiffer values. So this record's method is probably further below measured moduli, on average, than that comparison shows.", "properties": {"density": {"bar": "missed, with an error in a change of 9%, against a bar of 5.5% and 80% for predicting no change", "least_change_taken_as_resolved": "10%"}, "Young's modulus": {"bar": "unchecked", "least_change_taken_as_resolved": "22%"}}}, "atoms_in_the_cell": {"Al": 18, "Nb": 6, "W": 76}, "density_g_per_cm3": 15.314, "youngs_modulus_gpa": 191.867, "mean_coordination": 12.62, "mean_bond_length_angstrom": 2.867, "formation_energy_ev_per_atom": 0.263, "bulk_modulus_gpa": 235.78, "shear_modulus_gpa": 70.313, "failures": [], "structure_from_the_learned_potential": {"cubic_cell_side_angstrom": 11.768, "positions_angstrom": {"Al": [[6.457, 0.735, 0.694], [5.216, 5.481, 1.747], [3.033, 2.422, 3.201], [5.288, 9.414, 3.77], [7.94, 0.465, 4.658], [10.514, 3.431, 9.896], [3.43, 11.526, 3.813], [7.314, 5.352, 8.866], [7.965, 6.131, 1.236], [8.039, 3.137, 4.097], [5.269, 3.717, 8.294], [11.483, 9.437, 0.391], [7.16, 5.426, 3.439], [0.239, 5.859, 2.894], [4.552, 4.99, 6.24], [2.778, 11.633, 6.631], [0.979, 2.211, 10.007], [9.885, 6.732, 9.218]], "Nb": [[0.286, 3.473, 7.575], [3.078, 9.267, 5.328], [2.026, 4.746, 5.119], [5.322, 5.535, 10.846], [7.366, 5.15, 6.127], [5.746, 1.248, 3.236]], "W": [[7.484, 7.902, 4.081], [9.697, 4.779, 7.661], [9.529, 8.898, 10.441], [2.484, 0.02, 9.375], [0.725, 0.037, 0.188], [2.763, 7.302, 9.728], [1.978, 9.891, 2.044], [5.262, 6.877, 8.447], [9.422, 11.363, 0.001], [3.933, 9.652, 8.21], [8.986, 8.706, 1.536], [6.276, 2.774, 10.585], [9.489, 2.465, 6.366], [4.527, 3.053, 1.052], [5.129, 3.877, 3.855], [9.847, 9.266, 4.426], [7.794, 9.767, 5.986], [1.081, 0.654, 2.775], [10.41, 6.773, 0.42], [1.489, 9.333, 7.724], [3.693, 2.63, 10.273], [6.216, 8.022, 1.566], [9.703, 4.147, 2.11], [2.423, 9.684, 11.058], [7.913, 7.83, 7.814], [7.91, 2.824, 8.522], [10.951, 1.932, 0.995], [9.677, 7.075, 6.147], [10.611, 11.026, 2.49], [7.065, 3.481, 1.49], [2.693, 2.389, 7.755], [10.706, 9.126, 7.396], [10.05, 1.098, 9.072], [11.589, 8.377, 2.72], [9.627, 6.552, 3.467], [8.934, 10.542, 8.675], [0.456, 6.426, 7.505], [2.957, 7.08, 6.712], [3.71, 7.579, 1.095], [7.154, 9.983, 11.458], [4.814, 11.407, 10.517], [10.451, 1.737, 3.974], [4.019, 2.006, 5.55], [4.781, 6.666, 4.091], [3.411, 0.554, 0.964], [1.023, 1.814, 5.326], [8.592, 1.306, 2.227], [1.896, 2.585, 0.768], [7.717, 0.43, 7.232], [5.508, 8.223, 6.229], [7.526, 7.283, 10.672], [6.39, 9.812, 8.621], [6.483, 2.422, 6.071], [10.187, 11.545, 5.957], [10.881, 4.55, 5.087], [7.353, 0.428, 9.923], [0.376, 0.404, 7.562], [2.688, 4.978, 11.34], [11.59, 10.73, 9.747], [7.492, 10.586, 2.507], [2.656, 4.971, 2.294], [5.019, 8.536, 10.692], [0.374, 7.538, 5.206], [1.246, 7.143, 0.622], [4.809, 10.262, 1.254], [2.355, 7.47, 3.447], [0.332, 5.458, 9.861], [0.566, 3.363, 3.064], [0.639, 10.529, 4.927], [5.087, 0.917, 8.152], [8.743, 2.258, 11.404], [0.129, 4.504, 0.515], [8.733, 4.829, 10.98], [2.819, 4.956, 8.532], [0.238, 8.086, 9.916], [5.4, 11.262, 5.903]]}}, "structure_relaxed_by_dft": {"cubic_cell_side_angstrom": 11.764, "positions_angstrom": {"Al": [[6.384, 0.748, 0.664], [5.241, 5.511, 1.694], [3.023, 2.415, 3.206], [5.332, 9.473, 3.801], [7.923, 0.416, 4.589], [10.782, 3.4, 10.249], [3.406, 11.532, 3.84], [7.387, 5.413, 8.785], [8.003, 6.115, 1.252], [7.968, 3.055, 4.015], [5.229, 3.735, 8.29], [11.43, 9.461, 0.389], [7.186, 5.409, 3.453], [0.281, 5.865, 3.011], [4.643, 5.05, 6.202], [2.716, 11.601, 6.574], [0.911, 1.832, 9.97], [9.941, 6.766, 9.182]], "Nb": [[0.309, 3.407, 7.653], [3.075, 9.248, 5.305], [2.072, 4.732, 5.115], [5.332, 5.505, 10.778], [7.483, 5.07, 6.107], [5.699, 1.283, 3.224]], "W": [[7.489, 7.939, 3.944], [9.847, 4.621, 7.892], [9.49, 8.949, 10.39], [2.52, 11.701, 9.293], [0.738, 0.024, 0.268], [2.767, 7.321, 9.677], [1.944, 9.886, 2.021], [5.303, 6.894, 8.46], [9.432, 11.438, 11.738], [3.959, 9.642, 8.182], [8.988, 8.71, 1.532], [6.234, 2.767, 10.55], [9.39, 2.473, 6.287], [4.504, 3.079, 1.05], [5.127, 3.881, 3.784], [9.812, 9.192, 4.46], [7.789, 9.748, 5.99], [1.056, 0.674, 2.818], [10.421, 6.815, 0.415], [1.486, 9.288, 7.729], [3.611, 2.602, 10.269], [6.227, 8.029, 1.473], [9.717, 4.125, 2.167], [2.363, 9.651, 10.977], [7.944, 7.987, 7.909], [7.772, 2.863, 8.474], [10.948, 1.932, 1.025], [9.578, 6.885, 6.273], [10.515, 11.014, 2.515], [7.068, 3.48, 1.454], [2.655, 2.326, 7.8], [10.709, 9.057, 7.368], [9.987, 1.315, 8.995], [11.573, 8.39, 2.754], [9.638, 6.557, 3.512], [9.063, 10.656, 8.608], [0.458, 6.359, 7.528], [2.986, 7.085, 6.728], [3.706, 7.616, 1.087], [7.178, 10.024, 11.457], [4.794, 11.355, 10.541], [10.423, 1.71, 3.945], [3.984, 2.014, 5.581], [4.804, 6.692, 4.055], [3.383, 0.556, 1.012], [0.969, 1.841, 5.35], [8.578, 1.267, 2.158], [1.868, 2.598, 0.753], [7.663, 0.477, 7.183], [5.546, 8.184, 6.202], [7.538, 7.268, 10.681], [6.418, 9.908, 8.599], [6.435, 2.431, 6.013], [10.161, 11.554, 5.916], [10.875, 4.503, 5.202], [7.358, 0.459, 9.895], [0.309, 0.364, 7.527], [2.745, 5.022, 11.35], [11.607, 10.776, 9.752], [7.454, 10.577, 2.419], [2.675, 4.964, 2.3], [5.05, 8.554, 10.674], [0.308, 7.481, 5.232], [1.255, 7.202, 0.664], [4.769, 10.224, 1.244], [2.367, 7.465, 3.46], [0.394, 5.507, 9.945], [0.563, 3.352, 3.101], [0.606, 10.487, 4.912], [4.994, 0.877, 8.124], [8.687, 2.338, 11.372], [0.173, 4.578, 0.627], [8.814, 4.894, 10.897], [2.86, 4.981, 8.508], [0.261, 8.115, 9.936], [5.381, 11.216, 5.931]]}}, "run_times": ["tight r²SCAN relaxation in our DFT code, 6 runs (100 atoms): 26 to 52 s each on 16 vCPUs (AMD EPYC, Intel Xeon).", "r²SCAN relaxations in our DFT code at a strain of each sign, 18 runs (100 atoms): 45 to 154 s each on 16 vCPUs (AMD EPYC, Intel Xeon)."]}